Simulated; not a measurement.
{"formula": "La4Cu6MnS10", "space_group": "P-1", "property": "relaxed structure and ground state", "method": {"name": "r²SCAN+rVV10", "program": "dft", "in_general": "The crystal is relaxed with density functional theory in a plane-wave PAW code, using r²SCAN+rVV10, with spin. That is r²SCAN, a meta-GGA functional, with the nonlocal rVV10 term for dispersion forces. DFT starts from a learned potential's guess (PET-MAD or PET-OMat) where that lies near the starting structure, and from the starting structure too where the guess goes far. A few collinear magnetic orders are tried wherever a moment survives, and the relaxation keeps the starting symmetry unless such an order lowers it. All this is at 0 K, for perfectly ordered crystals, without zero-point energy, spin–orbit coupling or a Hubbard U."}, "structure": {"cell": {"a": 6.548, "b": 7.283, "c": 8.787, "alpha": 83.53, "beta": 74.29, "gamma": 89.92}, "sites": [["La", "2i", 0.2247, 0.4263, 0.6736], ["La", "2i", 0.4427, 0.0896, 0.2529], ["Cu", "2i", 0.0547, 0.8376, 0.5492], ["Cu", "2i", 0.1696, 0.4045, 0.0741], ["Cu", "2i", 0.2746, 0.7049, 0.1559], ["Mn", "1a", 0, 0, 0], ["S", "2i", 0.026, 0.9157, 0.2836], ["S", "2i", 0.1835, 0.4092, 0.3321], ["S", "2i", 0.1797, 0.692, 0.9188], ["S", "2i", 0.3721, 0.2045, 0.9269], ["S", "2i", 0.4096, 0.771, 0.4989]], "relaxed_in": "r²SCAN+rVV10", "starting_structure": "a measured one from the Crystallography Open Database", "before_relaxation": {"space_group": "P-1", "cell": {"a": 6.608, "b": 7.325, "c": 8.784, "alpha": 83.46, "beta": 74.4, "gamma": 90}, "sites": [["La", "2i", 0.2226, 0.4264, 0.6741], ["La", "2i", 0.4391, 0.0902, 0.2543], ["Cu", "2i", 0.0617, 0.8378, 0.5549], ["Cu", "2i", 0.1653, 0.4006, 0.0739], ["Cu", "2i", 0.2822, 0.6996, 0.1607], ["Mn", "1a", 0, 0, 0], ["S", "2i", 0.028, 0.9134, 0.2838], ["S", "2i", 0.182, 0.4085, 0.3344], ["S", "2i", 0.1878, 0.6903, 0.9166], ["S", "2i", 0.3669, 0.199, 0.9267], ["S", "2i", 0.4161, 0.7692, 0.4976]]}}, "values": {"volume_Å3_per_atom": 19.08, "density_g_per_cm3": 5.44, "formation_energy_eV_per_atom": -1.446, "cohesive_energy_eV_per_atom": 5.06, "band_gap_eV": 1.71, "least_direct_gap_eV": 1.71, "magnetic_order": "antiferromagnetic", "net_spin_moment_μB_per_formula_unit": 0.0, "largest_atomic_spin_moment_μB": 4.32}, "measured": ["Measured at an unlisted temperature: a = 6.608 Å, b = 7.325 Å, c = 8.784 Å, α = 83.46°, β = 74.40° and γ = 90.00° (Ijjaali et al., Journal of Solid State Chemistry 172, 127, 2003; COD 1531571). The relaxed volume is 1.5% smaller. In the measured cell, the relaxed fractional coordinates put every atom within 0.09 Å of its measured place."], "notes_on_the_results": {"notes": ["Relaxed La₄Cu₆MnS₁₀: space group P-1, 21 atoms in the primitive cell, 19.08 Å³ per atom, 5.44 g/cm³", "Neighbours: La1 has 7 S at 2.87 to 3.10 Å and 4 Cu at 3.26 to 3.43 Å [1 more S at 3.84 Å]. La2 has 7 S at 2.88 to 3.05 Å and 4 Cu at 3.29 to 3.46 Å. Cu1 has 4 S at 2.31 to 2.42 Å, 1 Cu at 2.59 Å and 3 La (1 at 3.32, 1 at 3.36 and 1 at 3.46 Å) [CuS₄ tetrahedron, angles 101 to 116°]. Cu2 has 4 S at 2.25 to 2.38 Å, 1 Cu at 2.53 Å, 3 La (1 at 3.26, 1 at 3.41 and 1 at 3.43 Å) and 1 Mn at 3.34 Å [CuS₄ tetrahedron, angles 98 to 118°; 1 more Cu at 3.12 Å]. Cu3 has 4 S at 2.30 to 2.48 Å, 1 Cu at 2.53 Å, 1 Mn at 3.22 Å and 2 La at 3.29 and 3.30 Å [CuS₄ tetrahedron, angles 102 to 118°]. Mn has 6 S (2 at 2.55, 2 at 2.61 and 2 at 2.74 Å) [MnS₆ octahedron, angles 85 to 95°]. S1 has 3 Cu (1 at 2.38, 1 at 2.40 and 1 at 2.42 Å), 1 Mn at 2.55 Å and 2 La at 2.92 and 2.94 Å. S2 has 3 Cu (1 at 2.30, 1 at 2.34 and 1 at 2.48 Å) and 3 La (1 at 2.92, 1 at 2.94 and 1 at 3.10 Å). S3 has 3 Cu (1 at 2.34, 1 at 2.36 and 1 at 2.38 Å), 1 Mn at 2.61 Å and 2 La at 2.89 and 3.01 Å. S4 has 2 Cu at 2.25 and 2.30 Å (113° apart), 1 Mn at 2.74 Å and 3 La (1 at 2.88, 1 at 2.97 and 1 at 3.05 Å). S5 has 1 Cu at 2.31 Å and 4 La at 2.87 to 2.95 Å. The shortest La–Mn distance is 3.82 Å.", "Formation energy: −1.446 eV per atom, from double hcp La (space group P6_3/mmc), fcc Cu (space group Fm-3m), antiferromagnetic δ-Mn (space group Im-3m, lower in r²SCAN+rVV10 than its usual form) and orthorhombic S₈ (space group Fddd).", "Magnetism: antiferromagnetic, with no net moment. Spins are opposed in all of the Mn–Mn pairs at 6.55 Å and in none at 7.28 Å. The spins form alternating (101) layers, 5.9 Å apart. The moments within atomic spheres, whose radii are about 0.4 of each atom's shortest bond and so grow with it, are Mn ±4.32 μB. With these spins parallel, the net moment is 5.00 μB per formula unit, which counts the spin outside the spheres too.", "This is the lowest state found from eight collinear starts. On the structure relaxed from parallel spins, rougher runs with fewer k-points give the states these energies in meV per Mn, by the share of Mn–Mn pairs that are opposed: this order (all at 6.55 Å, none at 7.28 Å and all at 8.79 Å), −3.6; all at 6.55 Å, all at 7.28 Å and all at 8.79 Å, −3.4; none at 6.55 Å, all at 7.28 Å and all at 8.79 Å, −3.3; none at 6.55 Å, none at 7.28 Å and all at 8.79 Å, −3.2; parallel, 0. With the full k-points, and relaxed only where that promised a gain, this state lies 2.7 meV per Mn below parallel spins. Relaxing this order promised next to no gain, so its structure is the one to which the parallel start relaxed. The list leaves out further states, from −3.1 up.", "Band gap (r²SCAN+rVV10): 1.71 eV, direct. That is in the zone of the magnetic cell, which is twice as large as the crystal's primitive cell and folds its bands."]}, "run_times": {"this_calculation": ["The learned potential PET-OMat, first guess at the structure, which DFT may not use (21 atoms): 13 s on 4 vCPUs (AMD EPYC).", "r²SCAN+rVV10 single point, 16 runs (spin-polarised): from 7 s (21 atoms, 16 k-points, light settings) to 77 s (21 atoms, 96 k-points) on 16 vCPUs, summing to 5.7 min.", "r²SCAN+rVV10 relaxation (21 atoms, 30 k-points, spin-polarised, 6 steps): 30 s on 16 vCPUs (AMD EPYC).", "r²SCAN+rVV10 single point with band energies, 2 runs (42 atoms, 48 k-points, spin-polarised): 58 s (bands at 14 k-points) and 3.8 min (bands at 82 k-points) on 16 vCPUs.", "Together these used 2.9 vCPU-hours."]}}